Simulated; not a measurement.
{"formula": "GeO2", "space_group": "I4/m", "property": "refractive index and optical absorption", "method": {"name": "r²SCAN by independent particles, moved to HSE06's gap, without excitons, local fields, phonons or spin–orbit coupling", "program": "dft", "known_error": "In our tests on 54 crystals with direct gaps over 1.2 eV, it missed the refractive index measured below the gap by 3% on average, while Abbe numbers were about a quarter too high, and absorption near the edge was often only half the measured."}, "notes": ["The remaining notes are on the crystal's structure and ground state.", "The gap in r²SCAN is typically 20 to 30% too narrow, by our tests."], "structure": {"cell": {"a": 9.753, "c": 2.864}, "sites": [["Ge", "8h", 0.1493, 0.331, 0], ["O", "8h", 0.0422, 0.6617, 0], ["O", "8h", 0.2949, 0.6543, 0]], "relaxed_in": "r²SCAN", "starting_structure": "a calculated one from the Open Quantum Materials Database"}, "values": {"refractive_index_at_long_wavelengths": 1.79, "electronic_permittivity": 3.21, "refractive_index_at_589_nm": 1.81, "refractive_index_at_589_nm_by_polarisation": {"across c": 1.79, "along c": 1.86}, "birefringence_at_long_wavelengths": 0.068, "birefringence_at_589_nm": 0.068, "abbe_number": 55, "onset_of_direct_absorption_at_1_per_μm_eV": 5.58, "onset_above_band_gap_eV": 0.61, "onset_of_direct_absorption_at_10_per_μm_eV": 6.25, "direct_absorption_at_589_nm_per_μm": 0, "efficiency_of_an_ideal_solar_cell_0.5_μm_thick_by_direct_absorption_percent": 0.0}, "measured": ["Measured on GeO2 (P42/mnm): electronic permittivity 4.4 (along c).", "Measured on GeO2 (P42/mnm): electronic permittivity 4.1 (in the basal plane).", "Measured on GeO2 (quartz, P3121): refractive index 1.735.", "Measured on GeO2 (α-quartz type, P3121): refractive index 1.695 (in the basal plane).", "Measured on GeO2 (quartz type, P3121): refractive index 1.724 (single crystal, at 589 nm, along c).", "Measured on GeO2 (P3121): refractive index 1.735 (at 589 nm, along c, polarizing microscope).", "Measured on GeO2 (amorphous): refractive index 1.6 (glass).", "Measured on GeO2 (hexagonal, P3121): size of the birefringence 0.04."], "ground_state": {"method": "r²SCAN", "program": "dft", "energy_above_hull_meV_per_atom": 67, "magnetic_order": "none"}, "notes_on_the_results": {"notes": ["Every transition is moved up by 1.17 eV, which makes the least direct gap 4.97 eV, as in HSE06. That is also its band gap.", "The transition across r²SCAN's least direct gap, at Γ, is forbidden or nearly so: its Kane energy 2|p|²/m is under 0.01 eV. The first transition at that point whose mean Kane energy is 1 eV or more lies 0.61 eV higher.", "Direct absorption that is under 1 per μm, but can still matter in a thick piece, begins at the least direct gap of 4.97 eV.", "Some polarisation reaches 1 per μm at 5.56 eV, and at 6.03 eV all of them do, a spread of 0.46 eV. By axis, it is first reached at 5.56 eV across c and 6.03 eV along c.", "Up to 12 eV, the mean ε₂, smoothed by 0.1 eV, has a peak of 2.7 at 9.1 eV.", "The onsets share the error of HSE06's gap. In our tests on crystals other than halides to which it gave 4 to 6 eV, HSE06 missed 14 measured band gaps by 0.4 eV on average, nearly always too narrow, and 28 edges of absorption by as much, either way.", "The remaining notes are on the crystal's structure and ground state.", "The crystal lies 67 meV per atom above another structure of this formula, one from the Materials Project in space group P4_2/mnm."]}, "run_times": {"this_property": ["HSE06 single point with band energies (12 atoms, 40 k-points, bands at 1 k-point): 11 s on 16 vCPUs (AMD EPYC).", "r²SCAN single point with independent-particle optics (12 atoms, 135 k-points, 85 bands, k·p interpolation between the k-points): 34 s on 4 vCPUs (AMD EPYC).", "r²SCAN single point with independent-particle optics (12 atoms, 135 k-points, 1 k-point for the optics, 20 empty bands): 8 s on 4 vCPUs (AMD EPYC).", "Together these used 5.7 vCPU-minutes."]}}